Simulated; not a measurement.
{"material": "amorphous Hf₆₇Zr₂₅Al₈ oxide", "nominal_atomic_percent": {"Al": 2.7, "Hf": 22.64, "O": 66.22, "Zr": 8.45}, "how_its_cells_were_made": "The learned potential PET-MAD-S 1.6 cooled 6 melts of about 100 atoms (starting temperature 4300 to 4500 K) at 95 to 98 K/ps, with its pressure corrected to DFT's, to 45% of their starting temperature, and then to 300 K in a few ps. VASP, in r²SCAN+rVV10 without spin, then relaxed each glass's atoms and volume at 0 K. Springs kept the hot anions from pairing. So fast a quench leaves more disorder than a real glass has, and the composition may really crystallise or unmix.", "cell": "Number 4 of 6. One cell's values scatter about the glass's.", "atoms_in_the_cell": {"Al": 2, "Hf": 23, "O": 65, "Zr": 8}, "structure": {"method": "A learned potential's quench, last relaxed in r²SCAN+rVV10 by our DFT code.", "cubic_cell_side_angstrom": 10.63, "positions_angstrom": {"Al": [[3.08, 10.63, 5.29], [4.01, 2.86, 5.42]], "Hf": [[7.7, 0.37, 6.29], [7.41, 0.43, 2.85], [3.64, 7.17, 4.44], [1.48, 5.18, 5.03], [10.47, 4.96, 8.11], [7.51, 6.04, 9.32], [6.19, 6.33, 1.88], [1.46, 8.11, 2.19], [6.74, 3.58, 4.3], [6.82, 7.94, 4.91], [4.7, 9.6, 2.2], [2.99, 5.96, 10.13], [9.37, 5.52, 2.43], [10.04, 0.35, 1.11], [5.13, 1.3, 10.3], [8.14, 3.14, 0.25], [4.35, 5.35, 7.22], [7.05, 9.15, 10.36], [7.14, 3.16, 7.61], [9.84, 3.19, 4.78], [10.37, 7.58, 10.2], [5.06, 8.7, 7.76], [10.41, 10.14, 4.44]], "O": [[1.03, 10.0, 2.81], [8.1, 3.73, 5.84], [1.2, 3.21, 4.18], [0.96, 3.48, 9.01], [4.52, 5.68, 0.82], [2.77, 6.39, 6.2], [1.01, 0.78, 10.37], [5.46, 7.1, 3.62], [3.84, 7.03, 8.43], [7.36, 5.13, 0.55], [3.65, 0.1, 3.59], [8.35, 7.52, 0.06], [6.28, 1.55, 6.94], [0.44, 8.95, 5.95], [7.89, 6.71, 2.99], [3.46, 4.49, 8.78], [3.25, 8.94, 5.76], [3.13, 9.43, 8.26], [5.23, 7.12, 6.14], [3.73, 10.43, 0.61], [2.62, 2.35, 1.41], [2.38, 7.86, 0.22], [8.79, 10.2, 10.25], [8.23, 1.67, 1.55], [3.41, 8.16, 2.63], [8.64, 4.28, 8.86], [8.03, 6.83, 6.01], [6.27, 0.05, 1.14], [1.49, 7.2, 4.0], [9.87, 4.21, 0.9], [0.56, 8.8, 8.67], [9.29, 1.16, 4.88], [0.38, 6.5, 6.74], [8.75, 1.74, 7.53], [9.67, 2.03, 10.18], [0.24, 1.88, 2.14], [10.31, 5.23, 4.12], [2.15, 4.68, 0.85], [3.19, 5.3, 3.82], [5.73, 10.14, 9.16], [0.03, 6.8, 1.51], [6.51, 7.75, 8.85], [6.19, 5.0, 8.17], [6.27, 9.45, 6.31], [5.41, 3.89, 5.88], [9.12, 10.04, 2.7], [1.42, 0.58, 4.96], [0.19, 3.94, 6.42], [3.53, 1.63, 9.19], [3.81, 2.72, 3.71], [6.27, 9.55, 3.53], [6.77, 2.38, 9.55], [8.77, 9.8, 7.62], [5.2, 2.72, 1.03], [2.9, 3.9, 6.34], [5.82, 8.16, 1.04], [8.58, 9.23, 5.12], [5.77, 4.58, 2.9], [1.02, 0.98, 7.69], [0.39, 9.18, 0.61], [9.25, 6.74, 8.52], [3.58, 1.38, 6.25], [8.48, 3.74, 3.26], [6.7, 1.62, 4.27], [0.97, 6.11, 9.4]], "Zr": [[0.91, 3.04, 0.43], [2.22, 9.83, 10.01], [2.36, 2.43, 7.85], [3.91, 3.94, 1.98], [1.89, 8.08, 7.14], [9.96, 0.6, 8.64], [2.05, 1.58, 3.17], [9.41, 7.98, 6.77]]}}, "density": {"method": "The volume that VASP's r²SCAN+rVV10 gave after the learned potential's quench.", "known_error": "It was 4% from the measured density (root mean square) in 45 oxide glasses and dense films.", "g_per_cm3": 8.2}, "thermal_conductivity": {"method": "Calculated by the harmonic theory of Allen and Feldman, in r²SCAN+rVV10 without spin, by our plane-wave PAW DFT code. That relaxed the cell's atoms again at its volume, to 0.003 eV/Å, and found its force constants by perturbation theory, at 500 eV and Γ. They were interpolated to 4×4×4 wavevectors, with the long-ranged forces of the Born charges. A mode's diffusivity sums its couplings to the others by the heat flux, and we gave that sum's delta function a Gaussian's standard deviation of 1.2 meV, which is four spacings of the lower half of the modes. The modes have Bose–Einstein statistics, and the structure is frozen at every temperature. Anharmonicity, the long free paths of sound waves, any electrons' heat and a film's interfaces are left out.", "known_error": "It usually reads low, and it failed its check on films. For about 55 bulk oxide glasses at room temperature, it gave a median 0.8 of the measured value, and 0.65 to 1.1 for eight in ten. About a quarter of those were measured as diffusivities, which we multiplied by our own heat capacities. For 19 oxide and nitride films the median was 0.8 too, but that range was 0.5 to 1.6, and it predicted the changes between one laboratory's films no better than assuming none. In–Zn and In–Ga–Zn oxides read 0.45 to 0.75, and no oxide of Hf or Zr could be checked. Other temperatures are nearly unchecked, and the cold values can be much lower still, as Si₃N₄'s was at 100 K.", "at_300_k_w_per_m_k": 0.862, "along_x_y_and_z_at_300_k_w_per_m_k": [0.897, 0.849, 0.84], "by_temperature_w_per_m_k": {"100 K": 0.41, "150 K": 0.577, "200 K": 0.704, "250 K": 0.796, "300 K": 0.862, "400 K": 0.944, "500 K": 0.99, "600 K": 1.02}}, "dielectric_response": {"method": "Perturbation theory in r²SCAN+rVV10 by our DFT code, on a shifted 2×2×2 mesh, with the ions' part from the harmonic modes at Γ. One soft mode can dominate that part in a cell.", "known_error": "These weren't themselves checked against measurements. In 356 oxide cells both constants were a median 2% above those of a method in VASP, whose static constant erred by about 25% against measured oxides. That one was 1.6 to 1.8 times too high for five of nine films with much La or Zr, and only 0.4 to 0.6 of the four highest measured constants, those of Nb₂O₅, SrTa₂O₆, LaLuO₃ and a bismuth borate.", "electronic_dielectric_constant": 4.39, "static_dielectric_constant": 19.2, "mean_born_charges_e": {"Al": 2.95, "Hf": 5.01, "O": -2.48, "Zr": 5.05}}, "run_times": ["r²SCAN+rVV10 relaxation, perturbation theory with a field and Allen–Feldman sums in our DFT code (98 atoms): 710 s on 16 vCPUs (AMD EPYC)."]}